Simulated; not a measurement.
{"formula": "Sr3Zn2Sb4", "space_group": "C2/m", "property": "Bader charges", "method": {"name": "r²SCAN+rVV10, with Bader's analysis of the density", "program": "our DFT code", "known_error": "In our tests on over 100 crystals, our DFT code's and VASP's mean charges of an element differed by 0.01 e in the median, and by about 0.3 e at most, in perchlorates, where our DFT code's match a calculation with all the electrons."}, "notes": ["Sites are numbered by element in the order of the structure's list, and are given only where an element's atoms differ by 0.05 e or more.", "A Bader charge is not an oxidation state: in a salt it's usually smaller, and in an alloy it also counts how the atoms share the space.", "Our own script averages the atoms' charges, and gives any maximum of the density on a bond between two like atoms of a non-metal or metalloid to those atoms.", "Electrons between the atoms, as in an electride, count as an atom's unless the density has a maximum there.", "The values leave out spin–orbit coupling."], "structure": {"cell": {"a": 17.047, "b": 4.591, "c": 7.381, "beta": 112.67}, "sites": [["Sr", "2a", 0, 0, 0], ["Sr", "4i", 0.1418, 0, 0.5921], ["Zn", "4i", 0.3292, 0, 0.0298], ["Sb", "4i", 0.2071, 0, 0.1939], ["Sb", "4i", 0.4944, 0, 0.3046]], "relaxed_in": "r²SCAN+rVV10", "starting_structure": "a calculated one, made by putting other elements into a structure from the Materials Project or the Crystallography Open Database and relaxing it with the learned potential PET-OMat"}, "values": {"mean_charges_e": {"Sr": 1.4, "Zn": 0.21, "Sb": -1.16}, "charges_of_unlike_sites_e": {"Sr1": 1.36, "Sr2": 1.42, "Sb1": -1.2, "Sb2": -1.12}, "mean_basin_volumes_Å3": {"Sr": 20.4, "Zn": 18.4, "Sb": 42.1}}, "ground_state": {"method": "r²SCAN+rVV10", "program": "our DFT code", "energy_above_hull_meV_per_atom": 10, "magnetic_order": "none"}, "run_times": {"this_property": ["Our DFT code, r²SCAN+rVV10 single point with Bader charges (9 atoms, 384 k-points): 22 s on 16 vCPUs (AMD EPYC)."]}}